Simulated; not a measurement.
{"formula": "ZrV2", "space_group": "Fd-3m", "property": "sound speeds, the Debye temperature, and rough estimates of the thermal conductivity", "method": {"name": "Christoffel's equation for sound, starting from the crystal as relaxed in rVV10", "program": "VASP 6.6.1", "run_in": "rVV10", "by_quantity": ["Debye temperature, longitudinal speed of sound, transverse speed of sound: rVV10, from the elastic constants"], "in_general": "The elastic constants, from strained cells in the ground state's own method, give the speeds and the Debye temperature. Cahill's model gives the conductivity of a glass, and Slack's formula a rough one for the crystal, with no scattering calculated and the anharmonicity guessed from Poisson's ratio. In our test on 51 measured crystals, with r²SCAN's elastic constants, Slack's was typically off by a factor of 2.6, either way. The ground state's own program gives the stresses. Our own scripts fit the elastic constants to them, and apply the published formulas."}, "values": {"longitudinal_sound_speed_of_a_polycrystal_in_km/s": 4.89, "shear_sound_speed_of_a_polycrystal_in_km/s": 1.18, "Debye_mean_of_the_sound_speeds_in_km/s": 1.34, "highest_sound_speed_in_any_direction_in_km/s": 4.96, "lowest_sound_speed_in_any_direction_in_km/s": 1.07, "acoustic_impedance_of_a_polycrystal_in_MRayl": 31.2, "Debye_temperature_from_the_elastic_constants_in_K": 156, "least_lattice_thermal_conductivity_at_300_K_by_Cahill's_model_in_W/(m_K)": 0.56, "lattice_thermal_conductivity_at_300_K_by_Slack's_formula_in_W/(m_K)": null}, "structure": {"origin_choice": 2, "cell": {"a": 7.387}, "sites": [["Zr", "8a", 0.125, 0.125, 0.125], ["V", "16d", 0.5, 0.5, 0.5]], "relaxed_in": "rVV10", "starting_structure": "a measured one from the Crystallography Open Database"}, "notes_on_the_results": {"notes": ["Sound, from the elastic constants by VASP's rVV10: in a polycrystal 4.89 km/s lengthwise and 1.18 in shear, from a bulk modulus of 141 GPa, a shear modulus of 8.9 GPa and a density of 6.37 g/cm³. Its acoustic impedance is 31.2 MRayl.", "The three waves' speeds in km/s are 4.96, 1.07 and 1.07 along a. Over all directions they range from 1.07 to 4.96.", "Debye temperature: 156 K, from a mean speed of 1.34 km/s, which is over the single crystal's directions and weights the slowest waves most.", "Cahill's model gives 0.56 W/(m K) at 300 K for the conductivity that its lattice would have as a glass, which is roughly the least that it could have.", "In rVV10 it is a metal, whose electrons carry and scatter heat, so Slack's estimate is left out."]}, "run_times": {"this_calculation": ["The learned potential PET-OMat, finite-difference Hessian to precondition DFT's relaxation, 2 runs (6 atoms): 7 to 9 s each on 4 vCPUs (Intel Xeon).", "VASP, rVV10 relaxation in a fixed cell for the elastic constants, 2 runs (6 atoms, 13×13×13 k-mesh, 3 steps): 12 min each on 16 vCPUs (Intel Xeon).", "Together these used 6.5 vCPU-hours."]}}